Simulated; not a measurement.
{"formula": "Rb2PtH2", "space_group": "I4/mmm", "property": "orbital make-up of the electronic states", "method": {"name": "r²SCAN+rVV10, with Löwdin's projections of the states", "program": "our DFT code", "known_error": "In our tests on 61 crystals, our DFT code and VASP agreed within 0.05 eV on a centre and 1 point on a share nine times in ten, but another choice of orbitals often changes a share by 10 to 60% of itself, and typically moves a centre by 0.1 eV, or by 0.3 for an early metal's d and 0.7 for a metal's p."}, "notes": ["Our DFT code projects the states on free atoms' orbitals, made orthogonal by Löwdin's method, and our own script averages over energy, so counts and shares are approximate.", "A shell's centre is the mean energy of the middle 80% of its filled states, over all its element's atoms, and its marks are the means around their 10% and 90% points. Its count includes its share of the bonds, so a formally empty shell has one too.", "Energies are from the valence-band top, and states are counted down to −12 eV, or −17 for Rb 4p. A shell may have gaps between its marks, so its centre is a mean and needn't be a level. Weight in a distant band can pull a mark far out, and the centre too.", "The shares of the highest filled and the lowest empty state are means over any states that are degenerate with them. Those within 0.3 eV can differ, since a flatter band nearby can outweigh that state.", "These states are calculated without spin–orbit coupling, which would split Pt 5d and Rb 4p.", "The remaining notes are on the crystal's structure and ground state.", "The gap in r²SCAN+rVV10 is typically 20 to 30% too narrow, by our tests.", "With spin–orbit coupling a gap in r²SCAN+rVV10 is usually too narrow, so it needn't be nearer the real one than the gap without."], "caution": "Some of these results are doubtful; see the notes after them.", "values": {"filled_shells": {"Rb 4p": {"electrons_per_atom": 6.0, "centre_eV": -10.58, "lower_mark_eV": -10.8, "upper_mark_eV": -10.4}, "Pt 5d": {"electrons_per_atom": 9.5, "centre_eV": -0.31, "lower_mark_eV": -1.9, "upper_mark_eV": -0.1}, "H 1s": {"electrons_per_atom": 1.4, "centre_eV": -2.51, "lower_mark_eV": -4.8, "upper_mark_eV": -1.2}}, "shares_within_0.3_eV_of_the_valence_band_top_percent": {"Pt 5d": 97, "the rest": 3}, "shares_within_0.3_eV_of_the_conduction_band_bottom_percent": {"Pt 5d": 1, "the rest": 99}, "shares_of_the_highest_filled_state_percent": {"Pt 5d": 99, "the rest": 1}, "shares_of_the_lowest_empty_state_percent": {"the rest": 100}}, "structure": {"cell": {"a": 5.728, "c": 7.858}, "sites": [["Rb", "4d", 0, 0.5, 0.25], ["Pt", "2a", 0, 0, 0], ["H", "4e", 0, 0, 0.211]], "relaxed_in": "r²SCAN+rVV10", "starting_structure": "a calculated one from the Alexandria database"}, "ground_state": {"method": "r²SCAN+rVV10", "program": "our DFT code", "energy_above_hull_meV_per_atom": 10, "magnetic_order": "none"}, "notes_on_the_results": {"notes": ["The highest energy at which Rb 4p holds most of the states is −10.28 eV, and the next band begins 5.20 eV above that.", "The rest of the states lies in shells that aren't named, such as most elements' outer s, or in no orbital, as between the atoms. At the conduction-band bottom it is so large that the named shells are a poor description. Most metals' empty p shells aren't projected on, so their neighbours' counts and shares take in part of that weight.", "The remaining notes are on the crystal's structure and ground state.", "Learned potentials relaxed some other structures of this formula and put them higher, and DFT didn't calculate them, so one may still be lower."]}, "run_times": {"this_property": ["Our DFT code, r²SCAN+rVV10 single point with density of states (5 atoms, 6×6×6 k-mesh, 14×14×14 k-mesh for the density of states): 9 s on 16 vCPUs (AMD EPYC)."]}}